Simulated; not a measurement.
{"formula": "In4SiS4", "space_group": "Cc", "property": "relaxed structure and formation energy", "method": {"name": "r²SCAN+rVV10", "program": "dft", "known_error": "On compounds with a large volume per atom in our tests, it missed measured formation enthalpies by 0.06 eV per atom and volumes by 1.7% on average. Its competing phases and elements may have used any of our builds. Put on one zero, their energies agreed within 0.13 meV per atom in nine of ten, but about one magnetic run in fifty ended in another state."}, "notes": ["The hull is built from a list of measured and predicted phases of these elements, in the same method. Most of those were relaxed by a learned potential and then loosely by DFT, which in a few left the potential's cell as it was.", "A label such as In1 counts that element's sites, in the structure's order.", "The formation energy is relative to fcc In, diamond Si and orthorhombic S₈."], "caution": "Some of these results are doubtful; see the notes after them.", "values": {"formation_energy_eV_per_atom": -0.535, "energy_above_hull_meV_per_atom": 93, "cohesive_energy_eV_per_atom": 3.61, "band_gap_eV": 0.98, "gap_is_direct": false, "least_direct_gap_eV": 1.08, "density_g_per_cm3": 4.48, "volume_Å3_per_atom": 25.38, "magnetic_order": "none", "dimensions_of_bonding": 3, "is_polar": true, "nearest_neighbours_Å": {"Si–S": 2.12, "In–S": 2.62}, "neighbours": {"In1": "5 S at 2.99 to 3.40 Å and 1 In at 3.38 Å [1 more S at 3.91 Å]", "In2": "2 S at 2.76 and 2.79 Å and 3 In (1 at 2.94, 1 at 3.25 and 1 at 3.30 Å)", "In3": "3 S (1 at 2.62, 1 at 2.65 and 1 at 2.72 Å) and 2 In at 2.94 and 3.30 Å [InS₃, with angles of 79, 90 and 91°]", "In4": "3 S (1 at 2.86, 1 at 3.04 and 1 at 3.14 Å) and 2 In at 3.25 and 3.38 Å [InS₃, with angles of 72, 77 and 147°; 1 more S at 3.44 Å]", "Si": "4 S (1 at 2.12, 1 at 2.13 and 2 at 2.14 Å) [SiS₄ tetrahedron, angles 106 to 112°]", "S1 and S4": "1 Si at 2.12 to 2.13 Å and 3 In (1 at 2.65 to 2.72 and 2 at 3.04 to 3.14 Å)", "S2": "1 Si at 2.14 Å and 4 In (3 at 2.76 to 2.99 and 1 at 3.40 Å)", "S3": "1 Si at 2.14 Å and 3 In (1 at 2.62, 1 at 2.86 and 1 at 3.19 Å)"}, "shortest_distances_of_other_pairs_Å": {"In–Si": 3.34}, "lowest_mixture_of_other_formulas": [{"formula": "InS", "space_group": "Pnnm", "share_of_atoms": 0.889, "formation_energy_eV_per_atom": -0.706, "structure_is_from": "the Materials Project"}, {"formula": "Si", "share_of_atoms": 0.111}], "energy_above_that_mixture_meV_per_atom": 93}, "structure": {"cell": {"a": 13.619, "b": 10.829, "c": 6.843, "beta": 115.15}, "sites": [["In", "4a", 0, 0.1101, 0], ["In", "4a", 0.1755, 0.3877, 0.2787], ["In", "4a", 0.0449, 0.3902, 0.5886], ["In", "4a", 0.2329, 0.1072, 0.4587], ["Si", "4a", 0.3114, 0.2576, 0.9741], ["S", "4a", 0.1522, 0.19, 0.7898], ["S", "4a", 0.3097, 0.4426, 0.0816], ["S", "4a", 0.4018, 0.2462, 0.7841], ["S", "4a", 0.3974, 0.1483, 0.2538]], "relaxed_in": "r²SCAN+rVV10", "before_relaxation": {"source": "a guess, made by putting other elements into another crystal's structure, and relaxing or resizing it with learned potentials", "space_group": "Cc", "cell": {"a": 12.886, "b": 10.665, "c": 7.557, "beta": 114.28}, "sites": [["In", "4a", 0, 0.0184, 0], ["In", "4a", 0.1194, 0.3097, 0.056], ["In", "4a", 0.1393, 0.3598, 0.5258], ["In", "4a", 0.3017, 0.1051, 0.4165], ["Si", "4a", 0.3605, 0.2271, 0.973], ["S", "4a", 0.1943, 0.1574, 0.8012], ["S", "4a", 0.3417, 0.3914, 0.1148], ["S", "4a", 0.4445, 0.2785, 0.7949], ["S", "4a", 0.4467, 0.0751, 0.1613]]}}, "notes_on_the_results": {"notes": ["DFT reaches this structure both by itself and after a learned potential has taken the relaxation's first steps. No distortion of lower symmetry was looked for, except any that an order of spins or orbitals brings, so the crystal may be unstable against one.", "The crystal's relaxation moved far from the starting structure.", "Through its 5 S, In1 shares edges with 3 In and 1 Si, and corners with 6 In (In–S–In 81 to 155°) and 3 Si. Through its 2 S, In2 shares an edge with 1 In, and corners with 4 In (In–S–In 98 to 155°) and 2 Si. Through their 3 S, In3 and In4 each share edges with 1 In and 1 Si, and corners with 4 In (In–S–In 99 to 163°) and 1 Si. Through its 4 S, Si shares edges with 3 In, and corners with 7 In.", "Another structure of this formula, one built by analogy with a form of Tl₄SiS₄, in space group Cc too but with its atoms arranged differently, lies 15 meV per atom above the crystal.", "No moments survive from a start with parallel spins.", "The band gap is indirect, from a point near k = (0, 0.46, 0) to a point near k = (0.3, 0, −0.1). The least direct gap lies at the zone-boundary point k = (0.5, 0.5, 0). Here k is in the reciprocal axes of the conventional cell.", "At its size, the gap in r²SCAN+rVV10 is typically 20 to 40% too narrow, by our tests, and can be under half the real one."]}, "run_times": {"relaxation_and_ground_state": ["The learned potential PET-MAD, first guess at the structure, which DFT may not use (18 atoms): 13 s on 4 vCPUs (AMD EPYC).", "r²SCAN+rVV10 single point, 2 runs (18 atoms, 24 k-points, spin-polarised): 12 to 13 s each on 16 vCPUs (AMD EPYC).", "r²SCAN+rVV10 relaxation, 5 runs (18 atoms): from 12 s (18 k-points, 6 steps) to 35 s (24 k-points, 18 steps) on 16 vCPUs (AMD EPYC), summing to 1.9 min.", "r²SCAN+rVV10 single point with band energies, 4 runs (18 atoms, 24 k-points): from 9 s (bands at 15 k-points) to 23 s (bands at 67 k-points) on 16 vCPUs (AMD EPYC), summing to 57 s.", "Together these used 52 vCPU-minutes."]}}